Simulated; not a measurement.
{"formula": "NaAg2YCl6", "space_group": "R3", "property": "refractive index and optical absorption", "method": {"name": "r²SCAN+rVV10 by independent particles, moved to HSE06's gap, without excitons, local fields, phonons or spin–orbit coupling", "program": "dft", "known_error": "In our tests on 54 crystals with direct gaps over 1.2 eV, it missed the refractive index measured below the gap by 3% on average, while Abbe numbers were about a quarter too high, and absorption near the edge was often only half the measured."}, "notes": ["The onsets rest on HSE06's gap, which is too narrow in such halides, and leave out excitons, which lower a real edge and so take back part of that error. In our tests on five, that gap lay from 1.5 eV under the measured edge of absorption to 0.3 above it.", "The remaining notes are on the crystal's structure and ground state.", "r²SCAN+rVV10 puts Cu's and Ag's filled d levels too high, so such a compound's gap is typically 1 to 2 eV too narrow, and can close."], "caution": "Some of these results are doubtful; see the notes after them.", "values": {"refractive_index_at_long_wavelengths": 1.81, "electronic_permittivity": 3.27, "refractive_index_at_589_nm": 1.84, "refractive_index_at_589_nm_by_polarisation": {"across c": 1.85, "along c": 1.83}, "birefringence_at_long_wavelengths": 0.011, "birefringence_at_589_nm": 0.011, "abbe_number": 35, "onset_of_direct_absorption_at_1_per_μm_eV": 5.09, "onset_above_band_gap_eV": 0.73, "onset_of_direct_absorption_at_10_per_μm_eV": 5.28, "direct_absorption_at_589_nm_per_μm": 0, "efficiency_of_an_ideal_solar_cell_0.5_μm_thick_by_direct_absorption_percent": 0.0}, "structure": {"cell": {"a": 6.804, "c": 18.484}, "sites": [["Na", "3a", 0, 0, 0], ["Ag", "3a", 0, 0, 0.1971], ["Ag", "3a", 0, 0, 0.7015], ["Y", "3a", 0, 0, 0.5044], ["Cl", "9b", 0.0035, 0.696, 0.5933], ["Cl", "9b", 0.005, 0.3568, 0.7615]], "relaxed_in": "r²SCAN+rVV10", "starting_structure": "a calculated one from the Alexandria database"}, "ground_state": {"method": "r²SCAN+rVV10", "program": "dft", "energy_above_hull_meV_per_atom": 16, "magnetic_order": "none"}, "notes_on_the_results": {"notes": ["Every transition is moved up by 1.02 eV, which makes the least direct gap 4.36 eV, as in HSE06. That is also its band gap.", "The transition across r²SCAN+rVV10's least direct gap, at Γ, is forbidden or nearly so: its Kane energy 2|p|²/m is under 0.01 eV. The first transition at that point whose mean Kane energy is 1 eV or more lies 1.25 eV higher.", "Direct absorption that is under 1 per μm, but can still matter in a thick piece, begins at the least direct gap of 4.36 eV.", "The polarisations' onsets lie close together: their spread, from where one reaches 1 per μm to where all do, is 0.03 eV.", "Up to 11 eV, the mean ε₂, smoothed by 0.1 eV, has 5 peaks, of which the lowest in energy and the most prominent are 2.3 at 6.7 eV, 3.4 at 7.5 eV, 4.0 at 8.7 eV and 4.4 at 10.1 eV.", "Spin–orbit coupling, which is left out, narrows the band gap by 0.05 eV, and may move the onsets by as much."]}, "run_times": {"this_property": ["HSE06 single point with band energies (10 atoms, 25 k-points, bands at 3 k-points): 9 s on 16 vCPUs (AMD EPYC).", "r²SCAN+rVV10 single point with independent-particle optics (10 atoms, 4×4×4 k-mesh, 101 bands, k·p interpolation between the k-points): 28 s on 4 vCPUs (AMD EPYC).", "r²SCAN+rVV10 single point with independent-particle optics (10 atoms, 4×4×4 k-mesh, 1 k-point for the optics, 26 empty bands): 21 s on 4 vCPUs (AMD EPYC).", "Together these used 5.7 vCPU-minutes."]}}